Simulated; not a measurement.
{"formula": "PrVO4", "space_group": "P2_1/c", "property": "band gap under pressure", "method": {"name": "r²SCAN, from cells of slightly less and more volume with the shape and atoms relaxed, at 0 K", "program": "our DFT code", "known_error": "In our tests of r²SCAN on nine mostly stiff crystals without moments, the gap's dE/d ln V was on average 1.0 eV from the measured one and its dE/dP 7 meV per GPa, though a soft crystal's error per GPa can be many times that; none of those tests used our PAW files with 4f in the core."}, "notes": ["With 4f held in the core, the band edges are those of the other electrons, and the real crystal may have a 4f level between them.", "The remaining notes are on the crystal's structure and ground state.", "A real form can lie above another if it is made at high pressure or temperature. DFT can also misrank two forms, as r²SCAN puts rutile above anatase, and hcp Co above bcc.", "Pr is calculated as trivalent, with its 4f electrons held in the core, so their moment and levels are left out. Its PAW file is pslibrary's, regenerated with an added f projector that was set by agreement with VASP.", "Pr's filled 4f level can really lie above the anions' bands, and narrow the gap greatly.", "The gap in r²SCAN is usually too narrow, unless a real 4f level lies inside it."], "caution": "Some of these results are doubtful; see the notes after them.", "structure": {"cell": {"a": 6.678, "b": 7.239, "c": 8.34, "beta": 125.81}, "sites": [["Pr", "4e", 0.1771, 0.1544, 0.2774], ["V", "4e", 0.3148, 0.6636, 0.1996], ["O", "4e", 0.1141, 0.6546, 0.6129], ["O", "4e", 0.1777, 0.0034, 0.7525], ["O", "4e", 0.3471, 0.6039, 0.0194], ["O", "4e", 0.3878, 0.2185, 0.115]], "relaxed_in": "r²SCAN", "starting_structure": "a calculated one from the Materials Project"}, "values": {"gap_slope_with_pressure_meV_per_GPa": 8.3, "gap_slope_with_log_volume_eV": -0.92, "least_direct_gap_slope_with_log_volume_eV": -1.45, "hydrostatic_bulk_modulus_GPa": 111}, "ground_state": {"method": "r²SCAN", "program": "our DFT code", "energy_above_hull_meV_per_atom": 22, "band_gap_eV": 3.89, "magnetic_order_without_4f_moments": "none"}, "notes_on_the_results": {"notes": ["With 2% less and more volume (steps of 0.02 in ln V), and the shape and atoms relaxed, the pressure changes by +2.31 and −2.11 GPa, which is a bulk modulus of 111 GPa. Each 1% of volume changes a by 0.30%, b by 0.33% and c by 0.31%, and the angles too.", "The r²SCAN gap changes by +18 meV when squeezed and by −18 meV when stretched, so dE/d ln V is −0.92 eV and dE/dP is 8.3 meV per GPa.", "The least direct gap changes by +29 meV when squeezed and by −29 meV when stretched, so its dE/d ln V is −1.45 eV and its dE/dP is 13.1 meV per GPa.", "A slope of under 1 eV in the volume is within the method's error, so even its sign is unsure.", "The remaining notes are on the crystal's structure and ground state.", "The crystal lies 22 meV per atom above another structure of this formula, one from the Materials Project in space group I4_1/amd."]}, "run_times": {"this_property": ["Our DFT code, r²SCAN relaxation in a fixed cell, 9 runs (24 atoms, 126 k-points): from 19 s (4 steps) to 48 s (5 steps) on 16 vCPUs, summing to 4.6 min.", "Our DFT code, r²SCAN single point with band energies, 3 runs (24 atoms, 36 k-points, bands at 58 k-points): 20 to 27 s each on 16 vCPUs (Intel Xeon), summing to 68 s.", "Together these used 92 vCPU-minutes."]}}